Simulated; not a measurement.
{"material": "Nb on 3C-SiC(110)", "family": "contacts to silicon carbide", "design": {"semiconductor": "3C-SiC", "face": "(110)", "contact": "Nb"}, "name": "Nb on 3C-SiC(110)", "semiconductor": "3C-SiC", "semiconductor_face": "(110)", "contact": "Nb", "contact_structure": "bcc", "contact_space_group": "Im-3m", "spin": "none, so any magnetic order is left out", "terminating_element": null, "segregated_element": null, "method": "Periodic cells of alternating semiconductor and contact, each with two interfaces and its own orientation of the contact, which takes the strain. The learned potential PET-MAD chose each cell's endings and arrangement. Our DFT code then relaxed all but the semiconductor's middle in r²SCAN (PAW, 480 eV). A barrier joins r²SCAN's Fermi level to the bulk's HSE06 band edges through the electrostatic potential in that middle, with spin–orbit coupling in the valence edge. It and the interface energy are means of the cell's two interfaces. The interface energy is against the bulk semiconductor and the strained contact, whose strain energy is the learned potential's, at the chemical potentials given, which are in the middle of any range that is left free, and against the pure element for any added atoms. That with no reservoir has each cell at the potentials that favour it least, of those that the two crystals allow. A relaxation has settled once its forces are under 0.12 eV/Å and the next step promises under 0.03 eV, or once they are under 0.35 eV/Å and two steps have gained under 0.03 eV.", "check_against_measurements": {"summary": "This method failed its comparison with measurements on such contacts. Against 8 published barriers of cleanly laid or reacted contacts on bare 6H-SiC, it was 0.39 eV off (root mean square), and 0.18 eV too high on average. Seven more, on oxygen-covered 3C-SiC, were 0.71 eV too low. Over all 15, the difference between two contacts was 0.51 eV off, which is worse than the 0.41 eV of predicting none, and had the right sign in only 12 of 23 pairs that differ by 0.2 eV or more. Most compounds, and interface energies, are unchecked. The calculated gaps are 0.11 to 0.14 eV under the measured ones in Hara's thesis (Kyoto University). So these values are this method's, and aren't known to be a real contact's.", "properties": {}}, "notes": ["every interface is clean and at 0 K; the search lets the outer 3 to 4 Å of each crystal mix, which for a reactive metal can take up most or all of the contact, as that may be only 11 Å thick", "the search is short and can miss the lowest arrangement, and the barriers have no image lowering or band bending", "the k-mesh is shifted to leave out the zone's centre, so states at a band's very edge aren't sampled; a negative barrier means that the Fermi level lies in the band, and its size is rough", "VASP supplied the band edges' small steps from the k-mesh to the true extrema, and the spin–orbit shift"], "caution": "Some of these results are doubtful; see the notes after them.", "electron_barrier_eV": 0.47, "hole_barrier_eV": 1.75, "hse06_band_gap_eV": 2.22, "interface_energy_J_per_m2": 1.52, "interface_energy_with_no_reservoir_J_per_m2": 1.56, "values_are": "means over the cells", "cells_without_a_result": 0, "barrier_standard_error_eV": 0.14, "barrier_standard_error_is": "from the 0.27 eV by which such a contact's cells usually scatter", "chemical_potentials_against_the_elements_eV": {"Si": -0.36, "C": -0.36, "Nb": 0.0}, "cells": [{"contact_face": "(211)", "contact_strains_percent": [3.1, -2.7], "area_angstrom2": 67.0, "formula": "C67Nb47Si68", "electron_barrier_eV": 0.58, "hole_barrier_eV": 1.64, "interface_energy_J_per_m2": 1.49, "k_mesh": [6, 2, 1], "largest_force_eV_per_angstrom": 0.051, "relaxation_settled": true, "thickest_mixed_layer_angstrom": 1.5, "contact_atoms": 47, "contact_atoms_over_3.6_angstrom_from_the_semiconductors": 24, "structure_from_the_learned_potential": {"lattice_angstrom": [[3.079, 4.354, 0.0], [-9.236, 8.707, 0.0], [0.687, -3.992, 33.932]], "species": ["Nb", "Nb", "Nb", "Nb", "Nb", "Nb", "Nb", "Nb", "Nb", "Nb", "C", "Nb", "Nb", "Nb", "Nb", "C", "Si", "C", "C", "Si", "Si", "C", "Si", "C", "Si", "C", "Si", "C", "Si", "Si", "C", "Si", "C", "C", "Si", "Si", "Si", "C", "C", "C", "Si", "Si", "C", "Si", "C", "Si", "C", "Si", "C", "Si", "C", "Si", "C", "Si", "C", "Si", "C", "Si", "C", "Si", "C", "Si", "C", "Si", "C", "Si", "C", "Si", "C", "Si", "C", "Si", "C", "Si", "C", "Si", "C", "Si", "C", "Si", "C", "Si", "C", "Si", "C", "Si", "C", "Si", "C", "Si", "C", "Si", "C", "Si", "C", "Si", "C", "Si", "C", "Si", "C", "Si", "C", "Si", "C", "Si", "C", "Si", "C", "Si", "C", "Si", "C", "Si", "C", "Si", "C", "Si", "C", "Si", "C", "Si", "C", "Si", "C", "Si", "Si", "C", "C", "C", "Si", "Si", "C", "C", "Si", "C", "C", "C", "Si", "Si", "Si", "Si", "Si", "C", "C", "Si", "Si", "Nb", "Nb", "Nb", "Si", "C", "Nb", "Nb", "Nb", "Nb", "Nb", "Nb", "Nb", "Nb", "Nb", "Nb", "Nb", "Nb", "Nb", "Nb", "Nb", "Nb", "Nb", "Nb", "Nb", "Nb", "Nb", "Nb", "Nb", "Nb", "Nb", "Nb", "Nb", "Nb", "Nb", "Nb"], "cartesian_positions_angstrom": [[-4.22, 9.731, -13.666], [-0.523, 2.089, -13.585], [-8.478, 8.152, -13.52], [-3.046, 7.182, -13.442], [-1.828, 4.558, -13.343], [1.28, 3.974, -12.31], [-4.461, 4.591, -12.089], [-6.808, 10.053, -12.092], [-5.748, 7.327, -12.067], [-0.165, 6.376, -11.98], [-4.783, 10.943, -12.014], [-0.43, 1.986, -10.744], [-3.025, 6.593, -10.656], [-3.843, 9.42, -10.615], [-5.578, 12.245, -10.496], [-5.011, 5.925, -10.335], [-2.505, 3.958, -10.258], [-1.272, 5.514, -10.051], [-7.736, 9.849, -10.021], [0.392, 4.584, -9.959], [-6.25, 8.681, -9.838], [-3.117, 7.611, -8.625], [-4.714, 6.555, -8.527], [0.07, 3.267, -8.512], [-1.456, 6.601, -8.475], [-3.014, 3.326, -8.47], [-7.655, 10.862, -8.451], [-6.146, 11.918, -8.427], [-1.544, 2.187, -8.404], [-4.612, 10.835, -8.392], [-6.196, 7.634, -8.298], [-3.088, 8.663, -7.026], [-4.638, 5.426, -7.001], [-1.52, 5.475, -6.953], [-9.226, 8.68, -6.947], [-3.064, 4.4, -6.961], [0.001, 4.358, -6.947], [-7.713, 9.791, -6.904], [1.554, 5.429, -6.904], [-4.614, 9.749, -6.876], [-6.174, 8.722, -6.835], [-4.614, 10.878, -5.369], [-6.158, 7.604, -5.348], [-1.531, 6.543, -5.393], [-3.073, 3.288, -5.408], [-4.622, 6.516, -5.413], [-3.078, 7.61, -5.428], [-7.703, 10.89, -5.382], [-6.156, 11.966, -5.382], [-1.54, 2.185, -5.379], [-0.005, 3.276, -5.4], [-6.157, 8.708, -3.848], [-4.618, 9.796, -3.848], [-3.079, 4.354, -3.848], [-1.539, 5.442, -3.848], [-3.079, 8.708, -3.848], [-4.618, 5.442, -3.848], [-9.236, 8.708, -3.848], [-7.696, 9.796, -3.848], [0.0, 4.354, -3.848], [1.539, 5.442, -3.848], [-4.618, 10.884, -2.309], [-6.157, 7.619, -2.309], [-1.539, 6.531, -2.309], [-3.079, 3.265, -2.309], [-4.618, 6.531, -2.309], [-3.079, 7.619, -2.309], [-7.696, 10.884, -2.309], [-6.157, 11.973, -2.309], [-1.539, 2.177, -2.309], [0.0, 3.265, -2.309], [-6.157, 8.708, -0.77], [-4.618, 9.796, -0.77], [-3.079, 4.354, -0.77], [-1.539, 5.442, -0.77], [-3.079, 8.708, -0.77], [-4.618, 5.442, -0.77], [-9.236, 8.708, -0.77], [-7.696, 9.796, -0.77], [0.0, 4.354, -0.77], [1.539, 5.442, -0.77], [-4.618, 10.884, 0.77], [-6.157, 7.619, 0.77], [-1.539, 6.531, 0.77], [-3.079, 3.265, 0.77], [-4.618, 6.531, 0.77], [-3.079, 7.619, 0.77], [-7.696, 10.884, 0.77], [-6.157, 11.973, 0.77], [-1.539, 2.177, 0.77], [0.0, 3.265, 0.77], [-6.157, 8.708, 2.309], [-4.618, 9.796, 2.309], [-3.079, 4.354, 2.309], [-1.539, 5.442, 2.309], [-3.079, 8.708, 2.309], [-4.618, 5.442, 2.309], [-9.236, 8.708, 2.309], [-7.696, 9.796, 2.309], [0.0, 4.354, 2.309], [1.539, 5.442, 2.309], [-4.618, 10.884, 3.848], [-6.157, 7.619, 3.848], [-1.539, 6.531, 3.848], [-3.079, 3.265, 3.848], [-4.618, 6.531, 3.848], [-3.079, 7.619, 3.848], [-7.696, 10.884, 3.848], [-6.157, 11.973, 3.848], [-1.539, 2.177, 3.848], [0.0, 3.265, 3.848], [-6.152, 8.712, 5.384], [-4.61, 9.797, 5.4], [-3.083, 4.357, 5.398], [-1.542, 5.441, 5.39], [-3.08, 8.7, 5.4], [-4.62, 5.436, 5.386], [-9.235, 8.711, 5.368], [-7.696, 9.796, 5.394], [0.002, 4.354, 5.394], [1.536, 5.448, 5.378], [-1.558, 2.209, 6.896], [-6.152, 11.943, 6.884], [-4.615, 6.513, 6.92], [-6.131, 7.612, 6.915], [-4.593, 10.894, 6.941], [-1.552, 6.512, 6.952], [0.004, 3.255, 6.939], [-3.105, 3.268, 6.953], [-3.086, 7.608, 6.958], [-7.692, 10.868, 6.967], [-0.002, 0.071, 8.304], [1.517, 5.455, 8.367], [-1.561, 5.411, 8.441], [-6.11, 8.726, 8.432], [-7.664, 9.731, 8.444], [-4.647, 5.429, 8.471], [-4.589, 9.833, 8.504], [-0.01, 4.329, 8.497], [-3.095, 8.673, 8.514], [-3.091, 4.338, 8.543], [-4.704, 6.564, 9.974], [-1.402, 1.944, 10.028], [-6.145, 7.743, 10.04], [-3.139, 7.658, 10.142], [-4.45, 10.762, 10.202], [-6.634, 11.965, 10.244], [-1.357, 6.17, 10.43], [-7.666, 9.356, 10.695], [0.27, 3.552, 11.061], [-2.101, 8.695, 11.38], [0.426, 5.721, 11.442], [-4.779, 8.562, 11.932], [-2.48, 3.492, 11.957], [-3.486, 6.127, 12.177], [-0.789, 0.746, 12.335], [-5.914, 11.067, 12.408], [-0.498, 5.249, 13.472], [-6.049, 5.985, 13.498], [-7.276, 8.551, 13.651], [0.713, 2.555, 13.669], [-1.737, 7.774, 13.715], [2.44, 4.226, 15.046], [-1.862, 2.545, 14.939], [-3.083, 5.114, 14.948], [-4.338, 7.684, 14.913], [-5.516, 10.256, 14.992], [-0.149, 4.212, 16.343], [-1.337, 6.79, 16.338], [-2.589, 9.408, 16.301], [-6.884, 7.675, 16.304], [1.079, 1.606, 16.361], [-2.703, 4.159, 17.714], [-3.954, 6.796, 17.656], [-5.168, 9.43, 17.647], [-6.432, 12.05, 17.715], [-1.504, 1.565, 17.748], [-2.27, 8.498, 19.031], [-6.503, 6.823, 19.004], [-7.809, 9.443, 19.034], [0.232, 3.31, 19.146], [-0.973, 5.894, 19.086]]}, "structure_relaxed_in_r2scan": {"lattice_angstrom": [[3.079, 4.354, 0.0], [-9.236, 8.707, 0.0], [0.632, -4.054, 33.831]], "species": ["Nb", "Nb", "Nb", "Nb", "Nb", "Nb", "Nb", "Nb", "Nb", "Nb", "C", "Nb", "Nb", "Nb", "Nb", "C", "Si", "C", "C", "Si", "Si", "C", "Si", "C", "Si", "C", "Si", "C", "Si", "Si", "C", "Si", "C", "C", "Si", "Si", "Si", "C", "C", "C", "Si", "Si", "C", "Si", "C", "Si", "C", "Si", "C", "Si", "C", "Si", "C", "Si", "C", "Si", "C", "Si", "C", "Si", "C", "Si", "C", "Si", "C", "Si", "C", "Si", "C", "Si", "C", "Si", "C", "Si", "C", "Si", "C", "Si", "C", "Si", "C", "Si", "C", "Si", "C", "Si", "C", "Si", "C", "Si", "C", "Si", "C", "Si", "C", "Si", "C", "Si", "C", "Si", "C", "Si", "C", "Si", "C", "Si", "C", "Si", "C", "Si", "C", "Si", "C", "Si", "C", "Si", "C", "Si", "C", "Si", "C", "Si", "C", "Si", "C", "Si", "Si", "C", "C", "C", "Si", "Si", "C", "C", "Si", "C", "C", "C", "Si", "Si", "Si", "Si", "Si", "C", "C", "Si", "Si", "Nb", "Nb", "Nb", "Si", "C", "Nb", "Nb", "Nb", "Nb", "Nb", "Nb", "Nb", "Nb", "Nb", "Nb", "Nb", "Nb", "Nb", "Nb", "Nb", "Nb", "Nb", "Nb", "Nb", "Nb", "Nb", "Nb", "Nb", "Nb", "Nb", "Nb", "Nb", "Nb", "Nb", "Nb"], "cartesian_positions_angstrom": [[-4.254, 9.761, -13.669], [-0.579, 2.146, -13.599], [-8.517, 8.169, -13.522], [-3.06, 7.212, -13.43], [-1.874, 4.64, -13.359], [1.262, 3.967, -12.285], [-4.455, 4.578, -12.073], [-6.859, 10.079, -12.117], [-5.763, 7.312, -12.061], [-0.157, 6.362, -11.991], [-4.826, 10.937, -11.995], [-0.432, 1.955, -10.741], [-3.018, 6.575, -10.62], [-3.868, 9.399, -10.686], [-5.602, 12.245, -10.477], [-5.033, 5.914, -10.334], [-2.496, 3.935, -10.258], [-1.288, 5.484, -10.025], [-7.737, 9.839, -10.024], [0.378, 4.562, -9.943], [-6.266, 8.665, -9.869], [-3.104, 7.589, -8.603], [-4.724, 6.558, -8.528], [0.074, 3.268, -8.503], [-1.449, 6.593, -8.465], [-3.021, 3.325, -8.47], [-7.661, 10.854, -8.448], [-6.133, 11.892, -8.414], [-1.549, 2.182, -8.407], [-4.575, 10.825, -8.415], [-6.179, 7.659, -8.306], [-3.088, 8.663, -7.006], [-4.643, 5.43, -6.999], [-1.516, 5.471, -6.946], [-9.222, 8.678, -6.942], [-3.068, 4.4, -6.961], [0.007, 4.358, -6.934], [-7.71, 9.786, -6.904], [1.558, 5.427, -6.903], [-4.604, 9.758, -6.878], [-6.161, 8.729, -6.84], [-4.612, 10.882, -5.373], [-6.157, 7.61, -5.35], [-1.53, 6.542, -5.392], [-3.073, 3.289, -5.406], [-4.625, 6.519, -5.413], [-3.078, 7.606, -5.418], [-7.701, 10.888, -5.383], [-6.157, 11.965, -5.381], [-1.54, 2.184, -5.381], [-0.003, 3.271, -5.395], [-6.157, 8.708, -3.848], [-4.618, 9.796, -3.848], [-3.079, 4.354, -3.848], [-1.539, 5.442, -3.848], [-3.079, 8.708, -3.848], [-4.618, 5.442, -3.848], [-9.236, 8.708, -3.848], [-7.696, 9.796, -3.848], [0.0, 4.354, -3.848], [1.539, 5.442, -3.848], [-4.618, 10.884, -2.309], [-6.157, 7.619, -2.309], [-1.539, 6.531, -2.309], [-3.079, 3.265, -2.309], [-4.618, 6.531, -2.309], [-3.079, 7.619, -2.309], [-7.696, 10.884, -2.309], [-6.157, 11.973, -2.309], [-1.539, 2.177, -2.309], [0.0, 3.265, -2.309], [-6.157, 8.708, -0.77], [-4.618, 9.796, -0.77], [-3.079, 4.354, -0.77], [-1.539, 5.442, -0.77], [-3.079, 8.708, -0.77], [-4.618, 5.442, -0.77], [-9.236, 8.708, -0.77], [-7.696, 9.796, -0.77], [0.0, 4.354, -0.77], [1.539, 5.442, -0.77], [-4.618, 10.884, 0.77], [-6.157, 7.619, 0.77], [-1.539, 6.531, 0.77], [-3.079, 3.265, 0.77], [-4.618, 6.531, 0.77], [-3.079, 7.619, 0.77], [-7.696, 10.884, 0.77], [-6.157, 11.973, 0.77], [-1.539, 2.177, 0.77], [0.0, 3.265, 0.77], [-6.157, 8.708, 2.309], [-4.618, 9.796, 2.309], [-3.079, 4.354, 2.309], [-1.539, 5.442, 2.309], [-3.079, 8.708, 2.309], [-4.618, 5.442, 2.309], [-9.236, 8.708, 2.309], [-7.696, 9.796, 2.309], [0.0, 4.354, 2.309], [1.539, 5.442, 2.309], [-4.618, 10.884, 3.848], [-6.157, 7.619, 3.848], [-1.539, 6.531, 3.848], [-3.079, 3.265, 3.848], [-4.618, 6.531, 3.848], [-3.079, 7.619, 3.848], [-7.696, 10.884, 3.848], [-6.157, 11.973, 3.848], [-1.539, 2.177, 3.848], [0.0, 3.265, 3.848], [-6.153, 8.71, 5.383], [-4.611, 9.795, 5.397], [-3.078, 4.359, 5.398], [-1.538, 5.446, 5.393], [-3.078, 8.7, 5.398], [-4.617, 5.435, 5.385], [-9.232, 8.713, 5.371], [-7.692, 9.796, 5.397], [0.006, 4.357, 5.398], [1.54, 5.448, 5.377], [-1.55, 2.213, 6.894], [-6.15, 11.955, 6.892], [-4.612, 6.51, 6.919], [-6.132, 7.607, 6.911], [-4.6, 10.892, 6.937], [-1.536, 6.518, 6.956], [0.012, 3.255, 6.934], [-3.094, 3.276, 6.951], [-3.082, 7.604, 6.956], [-7.691, 10.875, 6.965], [-0.006, 0.078, 8.33], [1.519, 5.475, 8.372], [-1.529, 5.415, 8.449], [-6.117, 8.717, 8.422], [-7.662, 9.737, 8.454], [-4.637, 5.426, 8.475], [-4.598, 9.822, 8.497], [0.011, 4.321, 8.512], [-3.093, 8.683, 8.497], [-3.065, 4.355, 8.533], [-4.703, 6.55, 9.978], [-1.447, 2.005, 9.997], [-6.149, 7.713, 10.025], [-3.166, 7.673, 10.15], [-4.463, 10.76, 10.192], [-6.681, 11.945, 10.224], [-1.373, 6.16, 10.462], [-7.621, 9.27, 10.722], [0.248, 3.536, 11.101], [-2.113, 8.674, 11.354], [0.419, 5.709, 11.4], [-4.804, 8.557, 11.946], [-2.516, 3.523, 11.93], [-3.512, 6.145, 12.181], [-0.782, 0.793, 12.295], [-5.884, 11.092, 12.397], [-0.482, 5.273, 13.448], [-6.036, 6.006, 13.485], [-7.288, 8.588, 13.653], [0.748, 2.552, 13.657], [-1.724, 7.793, 13.661], [2.456, 4.228, 15.014], [-1.846, 2.578, 14.896], [-3.09, 5.139, 14.914], [-4.319, 7.686, 14.897], [-5.508, 10.273, 14.957], [-0.154, 4.252, 16.274], [-1.348, 6.79, 16.276], [-2.589, 9.411, 16.261], [-6.906, 7.682, 16.272], [1.047, 1.623, 16.307], [-2.751, 4.151, 17.627], [-3.982, 6.77, 17.583], [-5.206, 9.426, 17.592], [-6.467, 12.072, 17.651], [-1.563, 1.586, 17.665], [-2.33, 8.452, 18.955], [-6.594, 6.785, 18.926], [-7.865, 9.444, 18.978], [0.17, 3.304, 19.064], [-1.036, 5.872, 19.007]]}}, {"contact_face": "(310)", "contact_strains_percent": [0.4, -3.2], "area_angstrom2": 67.0, "formula": "C70Nb51Si70", "electron_barrier_eV": 0.41, "hole_barrier_eV": 1.81, "interface_energy_J_per_m2": 1.59, "rough_electron_barriers_at_the_semiconductors_upper_and_lower_faces_from_the_field_in_its_middle_eV": [0.47, 0.35], "k_mesh": [6, 2, 1], "largest_force_eV_per_angstrom": 0.07, "relaxation_settled": true, "thickest_mixed_layer_angstrom": 1.8, "contact_atoms": 51, "contact_atoms_over_3.6_angstrom_from_the_semiconductors": 28, "structure_from_the_learned_potential": {"lattice_angstrom": [[3.079, 4.354, 0.0], [-9.236, 8.707, 0.0], [-4.547, 1.787, 35.456]], "species": ["Nb", "Nb", "Nb", "Nb", "Nb", "Nb", "Nb", "Nb", "Nb", "Nb", "Nb", "Nb", "Nb", "Nb", "Nb", "Nb", "Si", "Si", "Si", "C", "C", "Nb", "Si", "C", "Si", "C", "C", "C", "Si", "Si", "Si", "C", "C", "Si", "Si", "Si", "C", "C", "Si", "C", "C", "Si", "Si", "C", "Si", "C", "Si", "C", "Si", "C", "Si", "C", "Si", "C", "Si", "C", "Si", "C", "Si", "C", "Si", "C", "Si", "C", "Si", "C", "Si", "C", "Si", "C", "Si", "C", "Si", "C", "Si", "C", "Si", "C", "Si", "C", "Si", "C", "Si", "C", "Si", "C", "Si", "C", "Si", "C", "Si", "C", "Si", "C", "Si", "C", "Si", "C", "Si", "C", "Si", "C", "Si", "C", "Si", "C", "Si", "C", "Si", "C", "Si", "C", "Si", "C", "Si", "C", "Si", "C", "Si", "C", "Si", "C", "Si", "Si", "C", "C", "Si", "Si", "C", "C", "Si", "C", "C", "C", "Si", "Si", "C", "Si", "Si", "C", "C", "Si", "Si", "Si", "Si", "C", "C", "C", "C", "Si", "C", "Si", "Nb", "C", "Si", "C", "Si", "Nb", "Nb", "Nb", "Nb", "Nb", "C", "Nb", "Nb", "Nb", "Nb", "Nb", "Nb", "Nb", "Nb", "Nb", "Nb", "Nb", "Nb", "Nb", "Nb", "Nb", "Nb", "Nb", "Nb", "Nb", "Nb", "Nb", "Nb", "Nb", "Nb", "Nb", "Nb", "Nb", "Nb"], "cartesian_positions_angstrom": [[-0.167, 0.344, -14.274], [-0.199, 5.783, -14.253], [-3.348, 6.792, -14.144], [-6.405, 7.825, -14.125], [-1.096, 2.857, -13.226], [-7.265, 10.399, -13.181], [-1.225, 8.166, -13.084], [-4.338, 9.183, -13.001], [1.16, 4.397, -12.143], [-2.084, 5.163, -12.116], [-5.205, 11.814, -12.052], [-5.211, 6.243, -11.986], [0.067, 6.788, -10.939], [0.348, 1.862, -10.886], [-3.076, 7.481, -10.794], [-6.341, 8.655, -10.588], [-4.086, 9.964, -10.452], [-0.338, 4.297, -10.038], [2.716, 3.904, -10.008], [-1.773, 5.585, -9.99], [1.447, 5.337, -9.95], [-4.174, 4.66, -9.729], [-4.618, 6.87, -8.558], [-0.076, 3.168, -8.515], [-7.715, 10.751, -8.475], [-6.217, 7.798, -8.487], [-3.118, 3.153, -8.46], [-2.955, 7.76, -8.464], [-1.605, 2.09, -8.433], [-4.587, 10.965, -8.407], [-1.612, 6.49, -8.385], [-6.219, 11.872, -8.35], [-4.564, 5.51, -7.048], [-3.072, 4.324, -6.955], [-3.041, 8.793, -6.954], [-0.014, 4.291, -6.937], [-4.6, 9.828, -6.91], [1.507, 5.386, -6.907], [-6.164, 8.757, -6.922], [-1.542, 5.376, -6.902], [-7.748, 9.767, -6.89], [3.045, 4.316, -6.885], [-4.607, 10.898, -5.369], [-6.142, 7.63, -5.397], [-1.545, 6.519, -5.386], [-3.095, 3.258, -5.398], [-4.59, 6.557, -5.426], [-3.054, 7.651, -5.416], [-7.712, 10.875, -5.372], [-6.169, 11.954, -5.36], [-1.56, 2.16, -5.383], [-0.017, 3.241, -5.39], [-6.157, 8.708, -3.848], [-4.618, 9.796, -3.848], [-3.079, 4.354, -3.848], [-1.539, 5.442, -3.848], [-3.079, 8.708, -3.848], [-4.618, 5.442, -3.848], [-9.236, 8.708, -3.848], [-7.696, 9.796, -3.848], [0.0, 4.354, -3.848], [1.539, 5.442, -3.848], [-4.618, 10.884, -2.309], [-6.157, 7.619, -2.309], [-1.539, 6.531, -2.309], [-3.079, 3.265, -2.309], [-4.618, 6.531, -2.309], [-3.079, 7.619, -2.309], [-7.696, 10.884, -2.309], [-6.157, 11.973, -2.309], [-1.539, 2.177, -2.309], [0.0, 3.265, -2.309], [-6.157, 8.708, -0.77], [-4.618, 9.796, -0.77], [-3.079, 4.354, -0.77], [-1.539, 5.442, -0.77], [-3.079, 8.708, -0.77], [-4.618, 5.442, -0.77], [-9.236, 8.708, -0.77], [-7.696, 9.796, -0.77], [0.0, 4.354, -0.77], [1.539, 5.442, -0.77], [-4.618, 10.884, 0.77], [-6.157, 7.619, 0.77], [-1.539, 6.531, 0.77], [-3.079, 3.265, 0.77], [-4.618, 6.531, 0.77], [-3.079, 7.619, 0.77], [-7.696, 10.884, 0.77], [-6.157, 11.973, 0.77], [-1.539, 2.177, 0.77], [0.0, 3.265, 0.77], [-6.157, 8.708, 2.309], [-4.618, 9.796, 2.309], [-3.079, 4.354, 2.309], [-1.539, 5.442, 2.309], [-3.079, 8.708, 2.309], [-4.618, 5.442, 2.309], [-9.236, 8.708, 2.309], [-7.696, 9.796, 2.309], [0.0, 4.354, 2.309], [1.539, 5.442, 2.309], [-4.618, 10.884, 3.848], [-6.157, 7.619, 3.848], [-1.539, 6.531, 3.848], [-3.079, 3.265, 3.848], [-4.618, 6.531, 3.848], [-3.079, 7.619, 3.848], [-7.696, 10.884, 3.848], [-6.157, 11.973, 3.848], [-1.539, 2.177, 3.848], [0.0, 3.265, 3.848], [-6.152, 8.708, 5.374], [-4.611, 9.788, 5.368], [-3.077, 4.344, 5.416], [-1.543, 5.445, 5.414], [-3.069, 8.7, 5.389], [-4.611, 5.438, 5.403], [-9.243, 8.711, 5.382], [-7.699, 9.789, 5.361], [-0.009, 4.356, 5.398], [1.532, 5.446, 5.396], [1.524, 2.183, 6.87], [-4.612, 10.891, 6.877], [-6.143, 7.611, 6.913], [-6.162, 11.963, 6.913], [-1.546, 2.167, 6.949], [-4.6, 6.526, 6.946], [-3.066, 7.617, 6.936], [-0.016, 3.271, 6.946], [-1.539, 6.519, 6.979], [-3.083, 3.264, 6.99], [-7.71, 9.758, 8.352], [-4.591, 9.791, 8.388], [-6.148, 8.723, 8.42], [-3.06, 8.724, 8.454], [1.538, 5.395, 8.477], [-6.16, 13.025, 8.482], [-0.023, 4.345, 8.526], [-4.611, 5.461, 8.53], [-1.556, 5.441, 8.564], [-3.082, 4.345, 8.568], [1.563, 2.255, 9.745], [-4.56, 10.992, 9.812], [-1.547, 2.098, 10.01], [-0.022, 3.237, 10.023], [-3.081, 7.691, 9.997], [-6.138, 11.921, 10.011], [-6.166, 7.728, 10.018], [-4.655, 6.618, 10.056], [-3.062, 3.191, 10.097], [-1.603, 6.54, 10.135], [-6.075, 9.631, 11.322], [1.689, 5.484, 11.62], [-3.009, 8.675, 11.634], [-2.012, 5.686, 11.819], [-2.709, 3.877, 11.853], [0.387, 2.178, 11.922], [-6.656, 6.908, 12.26], [-0.146, 4.783, 12.297], [-6.438, 12.427, 12.387], [-4.068, 5.955, 12.61], [-5.488, 10.496, 13.105], [-1.526, 7.359, 13.484], [-4.536, 8.617, 13.725], [-1.5, 2.089, 13.745], [-7.426, 9.635, 13.836], [-2.389, 4.528, 14.716], [0.797, 3.475, 14.776], [-5.454, 5.611, 14.897], [-5.314, 11.236, 15.046], [-3.237, 6.963, 15.749], [-0.214, 5.911, 15.761], [-0.184, 0.58, 15.944], [-6.246, 8.208, 15.978], [-4.142, 4.033, 16.868], [-1.126, 2.989, 16.902], [-4.102, 9.536, 16.985], [-7.278, 10.665, 17.049], [-5.021, 6.584, 18.019], [-1.997, 5.452, 17.956], [-8.163, 7.697, 18.102], [1.043, 4.392, 18.048], [-5.998, 9.079, 19.151], [-2.88, 7.99, 19.05], [0.113, 1.427, 19.178], [0.144, 6.862, 19.08], [-6.968, 11.51, 20.269], [-3.831, 10.481, 20.195], [-0.778, 3.895, 20.211], [-3.8, 5.066, 20.124]]}, "structure_relaxed_in_r2scan": {"lattice_angstrom": [[3.079, 4.354, 0.0], [-9.236, 8.707, 0.0], [-4.556, 1.775, 35.378]], "species": ["Nb", "Nb", "Nb", "Nb", "Nb", "Nb", "Nb", "Nb", "Nb", "Nb", "Nb", "Nb", "Nb", "Nb", "Nb", "Nb", "Si", "Si", "Si", "C", "C", "Nb", "Si", "C", "Si", "C", "C", "C", "Si", "Si", "Si", "C", "C", "Si", "Si", "Si", "C", "C", "Si", "C", "C", "Si", "Si", "C", "Si", "C", "Si", "C", "Si", "C", "Si", "C", "Si", "C", "Si", "C", "Si", "C", "Si", "C", "Si", "C", "Si", "C", "Si", "C", "Si", "C", "Si", "C", "Si", "C", "Si", "C", "Si", "C", "Si", "C", "Si", "C", "Si", "C", "Si", "C", "Si", "C", "Si", "C", "Si", "C", "Si", "C", "Si", "C", "Si", "C", "Si", "C", "Si", "C", "Si", "C", "Si", "C", "Si", "C", "Si", "C", "Si", "C", "Si", "C", "Si", "C", "Si", "C", "Si", "C", "Si", "C", "Si", "C", "Si", "Si", "C", "C", "Si", "Si", "C", "C", "Si", "C", "C", "C", "Si", "Si", "C", "Si", "Si", "C", "C", "Si", "Si", "Si", "Si", "C", "C", "C", "C", "Si", "C", "Si", "Nb", "C", "Si", "C", "Si", "Nb", "Nb", "Nb", "Nb", "Nb", "C", "Nb", "Nb", "Nb", "Nb", "Nb", "Nb", "Nb", "Nb", "Nb", "Nb", "Nb", "Nb", "Nb", "Nb", "Nb", "Nb", "Nb", "Nb", "Nb", "Nb", "Nb", "Nb", "Nb", "Nb", "Nb", "Nb", "Nb", "Nb"], "cartesian_positions_angstrom": [[-0.189, 0.33, -14.313], [-0.232, 5.771, -14.219], [-3.35, 6.778, -14.112], [-6.389, 7.824, -14.126], [-1.11, 2.792, -13.212], [-7.303, 10.36, -13.236], [-1.21, 8.151, -13.045], [-4.341, 9.166, -13.028], [1.21, 4.346, -12.073], [-2.061, 5.101, -12.102], [-5.298, 11.769, -12.106], [-5.219, 6.242, -11.951], [0.082, 6.785, -10.921], [0.38, 1.902, -10.808], [-3.012, 7.472, -10.814], [-6.43, 8.623, -10.652], [-4.149, 9.954, -10.481], [-0.319, 4.326, -10.02], [2.826, 3.943, -9.989], [-1.774, 5.586, -9.982], [1.487, 5.33, -9.955], [-4.11, 4.662, -9.75], [-4.637, 6.869, -8.595], [-0.078, 3.186, -8.51], [-7.702, 10.781, -8.445], [-6.224, 7.794, -8.501], [-3.111, 3.153, -8.463], [-2.969, 7.756, -8.478], [-1.595, 2.081, -8.436], [-4.586, 10.951, -8.416], [-1.615, 6.508, -8.386], [-6.21, 11.884, -8.34], [-4.571, 5.509, -7.036], [-3.075, 4.327, -6.955], [-3.046, 8.788, -6.962], [-0.015, 4.308, -6.93], [-4.604, 9.828, -6.91], [1.515, 5.389, -6.902], [-6.163, 8.76, -6.93], [-1.544, 5.386, -6.903], [-7.745, 9.773, -6.882], [3.055, 4.32, -6.876], [-4.606, 10.896, -5.374], [-6.145, 7.633, -5.4], [-1.546, 6.524, -5.385], [-3.092, 3.258, -5.395], [-4.59, 6.56, -5.427], [-3.055, 7.652, -5.414], [-7.709, 10.879, -5.37], [-6.166, 11.955, -5.355], [-1.558, 2.164, -5.382], [-0.015, 3.245, -5.388], [-6.157, 8.708, -3.848], [-4.618, 9.796, -3.848], [-3.079, 4.354, -3.848], [-1.539, 5.442, -3.848], [-3.079, 8.708, -3.848], [-4.618, 5.442, -3.848], [-9.236, 8.708, -3.848], [-7.696, 9.796, -3.848], [0.0, 4.354, -3.848], [1.539, 5.442, -3.848], [-4.618, 10.884, -2.309], [-6.157, 7.619, -2.309], [-1.539, 6.531, -2.309], [-3.079, 3.265, -2.309], [-4.618, 6.531, -2.309], [-3.079, 7.619, -2.309], [-7.696, 10.884, -2.309], [-6.157, 11.973, -2.309], [-1.539, 2.177, -2.309], [0.0, 3.265, -2.309], [-6.157, 8.708, -0.77], [-4.618, 9.796, -0.77], [-3.079, 4.354, -0.77], [-1.539, 5.442, -0.77], [-3.079, 8.708, -0.77], [-4.618, 5.442, -0.77], [-9.236, 8.708, -0.77], [-7.696, 9.796, -0.77], [0.0, 4.354, -0.77], [1.539, 5.442, -0.77], [-4.618, 10.884, 0.77], [-6.157, 7.619, 0.77], [-1.539, 6.531, 0.77], [-3.079, 3.265, 0.77], [-4.618, 6.531, 0.77], [-3.079, 7.619, 0.77], [-7.696, 10.884, 0.77], [-6.157, 11.973, 0.77], [-1.539, 2.177, 0.77], [0.0, 3.265, 0.77], [-6.157, 8.708, 2.309], [-4.618, 9.796, 2.309], [-3.079, 4.354, 2.309], [-1.539, 5.442, 2.309], [-3.079, 8.708, 2.309], [-4.618, 5.442, 2.309], [-9.236, 8.708, 2.309], [-7.696, 9.796, 2.309], [0.0, 4.354, 2.309], [1.539, 5.442, 2.309], [-4.618, 10.884, 3.848], [-6.157, 7.619, 3.848], [-1.539, 6.531, 3.848], [-3.079, 3.265, 3.848], [-4.618, 6.531, 3.848], [-3.079, 7.619, 3.848], [-7.696, 10.884, 3.848], [-6.157, 11.973, 3.848], [-1.539, 2.177, 3.848], [0.0, 3.265, 3.848], [-6.149, 8.71, 5.376], [-4.61, 9.792, 5.367], [-3.077, 4.348, 5.416], [-1.542, 5.448, 5.409], [-3.067, 8.704, 5.393], [-4.611, 5.445, 5.408], [-9.244, 8.71, 5.381], [-7.7, 9.786, 5.356], [-0.011, 4.356, 5.396], [1.532, 5.445, 5.394], [1.519, 2.177, 6.863], [-4.609, 10.896, 6.876], [-6.14, 7.621, 6.919], [-6.165, 11.956, 6.908], [-1.547, 2.17, 6.947], [-4.596, 6.538, 6.96], [-3.063, 7.63, 6.943], [-0.017, 3.268, 6.937], [-1.54, 6.527, 6.973], [-3.083, 3.269, 6.985], [-7.719, 9.754, 8.342], [-4.585, 9.805, 8.392], [-6.146, 8.738, 8.431], [-3.051, 8.742, 8.468], [1.539, 5.389, 8.471], [-6.165, 13.019, 8.472], [-0.025, 4.347, 8.513], [-4.603, 5.48, 8.546], [-1.554, 5.446, 8.542], [-3.079, 4.349, 8.569], [1.544, 2.249, 9.726], [-4.546, 11.015, 9.809], [-1.545, 2.098, 10.001], [-0.021, 3.233, 10.001], [-3.062, 7.72, 10.012], [-6.148, 11.891, 10.004], [-6.162, 7.755, 10.031], [-4.633, 6.654, 10.086], [-3.052, 3.188, 10.088], [-1.594, 6.549, 10.102], [-6.087, 9.679, 11.325], [1.686, 5.503, 11.627], [-2.993, 8.654, 11.682], [-1.99, 5.674, 11.756], [-2.685, 3.864, 11.839], [0.404, 2.199, 11.925], [-6.628, 6.934, 12.25], [-0.144, 4.791, 12.34], [-6.438, 12.486, 12.444], [-4.019, 5.924, 12.661], [-5.476, 10.541, 13.083], [-1.51, 7.326, 13.519], [-4.559, 8.607, 13.711], [-1.49, 2.137, 13.755], [-7.405, 9.668, 13.824], [-2.406, 4.537, 14.765], [0.823, 3.494, 14.788], [-5.482, 5.568, 14.876], [-5.319, 11.229, 15.051], [-3.285, 6.934, 15.766], [-0.235, 5.886, 15.768], [-0.188, 0.578, 15.942], [-6.257, 8.189, 15.955], [-4.19, 3.991, 16.841], [-1.14, 2.966, 16.89], [-4.135, 9.519, 16.979], [-7.271, 10.652, 17.04], [-5.057, 6.55, 17.975], [-2.041, 5.408, 17.909], [-8.167, 7.687, 18.086], [1.029, 4.358, 18.007], [-6.0, 9.079, 19.132], [-2.916, 7.972, 18.997], [0.12, 1.424, 19.152], [0.138, 6.858, 19.038], [-6.967, 11.513, 20.247], [-3.858, 10.472, 20.156], [-0.768, 3.906, 20.141], [-3.845, 5.052, 20.072]]}}, {"contact_face": "(100)", "contact_strains_percent": [4.2, -1.7], "area_angstrom2": 67.0, "formula": "C69Nb48Si72", "electron_barrier_eV": 0.51, "hole_barrier_eV": 1.71, "interface_energy_J_per_m2": 1.74, "k_mesh": [4, 4, 1], "largest_force_eV_per_angstrom": 0.089, "relaxation_settled": true, "thickest_mixed_layer_angstrom": 0.2, "contact_atoms": 48, "contact_atoms_over_3.6_angstrom_from_the_semiconductors": 25, "structure_from_the_learned_potential": {"lattice_angstrom": [[-6.157, 4.354, 0.0], [-3.079, -8.707, 0.0], [-3.265, -1.482, 35.099]], "species": ["Nb", "Nb", "Nb", "Nb", "Nb", "Nb", "Nb", "Nb", "Nb", "Nb", "Nb", "Nb", "Nb", "Nb", "Nb", "Nb", "Nb", "Nb", "C", "C", "Si", "Si", "Si", "Si", "Si", "Si", "C", "C", "C", "C", "Si", "Si", "Si", "C", "C", "C", "Si", "Si", "Si", "C", "Si", "C", "Si", "C", "Si", "C", "Si", "C", "Si", "C", "Si", "C", "Si", "C", "Si", "C", "Si", "C", "Si", "C", "Si", "C", "Si", "C", "Si", "C", "Si", "C", "Si", "C", "Si", "C", "Si", "C", "Si", "C", "Si", "C", "Si", "C", "Si", "C", "Si", "C", "Si", "C", "Si", "C", "Si", "C", "Si", "C", "Si", "C", "Si", "C", "Si", "C", "Si", "C", "Si", "C", "Si", "C", "Si", "C", "Si", "C", "Si", "C", "Si", "C", "Si", "C", "Si", "C", "Si", "C", "Si", "C", "Si", "C", "Si", "C", "Si", "Si", "Si", "C", "C", "Si", "Si", "C", "C", "C", "C", "Si", "C", "C", "Si", "Si", "C", "C", "Si", "Si", "Si", "Si", "C", "Si", "C", "C", "Si", "Si", "C", "C", "Si", "Si", "Si", "C", "Nb", "Nb", "Nb", "C", "Nb", "Nb", "Nb", "Nb", "Nb", "Nb", "Nb", "Nb", "Nb", "Nb", "Nb", "Nb", "Nb", "Nb", "Nb", "Nb", "Nb", "Nb", "Nb", "Nb", "Nb", "Nb", "Nb", "Nb", "Nb", "Nb", "Nb"], "cartesian_positions_angstrom": [[-1.497, -0.305, -14.39], [-6.07, 1.113, -14.372], [-7.616, -3.204, -14.355], [-3.019, -4.69, -14.358], [-4.531, -1.816, -14.33], [-6.1, -6.103, -14.315], [-5.354, 3.345, -12.8], [-2.198, -2.557, -12.807], [-3.85, -6.777, -12.761], [-6.804, -1.018, -12.74], [-3.764, 0.382, -12.708], [-5.306, -3.99, -12.619], [-1.54, -0.262, -11.128], [-6.14, 1.254, -11.117], [-7.759, -3.016, -11.083], [-4.248, -1.989, -11.029], [-6.129, -6.164, -10.908], [-2.955, -4.732, -10.637], [-2.025, -2.557, -10.506], [-3.996, -6.915, -10.483], [-5.43, 3.612, -10.142], [-6.457, -0.959, -10.075], [-3.86, 0.275, -9.922], [-5.682, -3.923, -9.829], [-1.656, -2.128, -8.646], [-4.438, -6.487, -8.593], [-6.03, -5.443, -8.508], [-3.231, -1.028, -8.509], [-6.134, 3.145, -8.468], [-3.022, -5.352, -8.434], [-4.516, 2.132, -8.412], [-7.75, -2.204, -8.423], [-4.726, -2.182, -8.303], [-6.23, -1.144, -8.243], [-4.595, -7.657, -7.032], [-1.576, -3.197, -7.004], [-6.152, 4.301, -6.955], [-3.059, -4.34, -6.928], [-6.135, -4.383, -6.929], [-7.702, -3.342, -6.92], [-3.09, 0.007, -6.933], [-4.607, 1.084, -6.877], [-6.2, 0.062, -6.897], [-4.611, -3.296, -6.846], [-4.627, -2.16, -5.357], [-6.145, -5.463, -5.396], [-4.615, 2.186, -5.362], [-6.171, -1.071, -5.376], [-1.55, -2.166, -5.406], [-3.068, -5.449, -5.394], [-4.6, -6.55, -5.424], [-3.08, -1.078, -5.394], [-7.696, -2.19, -5.391], [-6.163, 3.259, -5.389], [-3.079, 0.0, -3.848], [-4.618, -3.265, -3.848], [-6.157, -4.354, -3.848], [-4.618, 1.088, -3.848], [0.0, 0.0, -3.848], [-1.539, -3.265, -3.848], [-3.079, -4.354, -3.848], [-1.539, 1.088, -3.848], [-6.157, 0.0, -3.848], [-7.696, -3.265, -3.848], [-4.618, -6.531, -2.309], [-3.079, -1.088, -2.309], [-4.618, -2.177, -2.309], [-6.157, -5.442, -2.309], [-7.696, -2.177, -2.309], [-6.157, 3.265, -2.309], [-1.539, -2.177, -2.309], [-3.079, -5.442, -2.309], [-4.618, 2.177, -2.309], [-6.157, -1.088, -2.309], [-3.079, -4.354, -0.77], [-1.539, 1.088, -0.77], [-3.079, 0.0, -0.77], [-4.618, -3.265, -0.77], [-6.157, 0.0, -0.77], [-7.696, -3.265, -0.77], [0.0, 0.0, -0.77], [-1.539, -3.265, -0.77], [-6.157, -4.354, -0.77], [-4.618, 1.088, -0.77], [-1.539, -2.177, 0.77], [-3.079, -5.442, 0.77], [-4.618, -6.531, 0.77], [-3.079, -1.088, 0.77], [-4.618, 2.177, 0.77], [-6.157, -1.088, 0.77], [-7.696, -2.177, 0.77], [-6.157, 3.265, 0.77], [-4.618, -2.177, 0.77], [-6.157, -5.442, 0.77], [0.0, 0.0, 2.309], [-1.539, -3.265, 2.309], [-3.079, -4.354, 2.309], [-1.539, 1.088, 2.309], [-6.157, -4.354, 2.309], [-4.618, 1.088, 2.309], [-6.157, 0.0, 2.309], [-7.696, -3.265, 2.309], [-3.079, 0.0, 2.309], [-4.618, -3.265, 2.309], [-7.696, -2.177, 3.848], [-6.157, 3.265, 3.848], [-1.539, -2.177, 3.848], [-3.079, -5.442, 3.848], [-4.618, -2.177, 3.848], [-6.157, -5.442, 3.848], [-4.618, 2.177, 3.848], [-6.157, -1.088, 3.848], [-4.618, -6.531, 3.848], [-3.079, -1.088, 3.848], [-6.158, -0.003, 5.394], [-7.697, -3.26, 5.397], [0.006, -0.001, 5.384], [-1.539, -3.268, 5.38], [-3.077, -0.009, 5.402], [-4.621, -3.259, 5.4], [-6.158, -4.352, 5.392], [-4.614, 1.078, 5.383], [-3.085, -4.351, 5.38], [-1.54, 1.081, 5.385], [-1.528, -2.173, 6.905], [-4.608, 2.155, 6.916], [-4.629, -6.544, 6.92], [-6.137, 3.259, 6.915], [-3.094, -5.439, 6.915], [-7.703, -2.164, 6.938], [-4.621, -2.166, 6.951], [-6.159, -5.442, 6.937], [-6.167, -1.089, 6.95], [-3.073, -1.102, 6.957], [-1.546, -3.257, 8.434], [-3.092, -4.313, 8.426], [-4.611, 0.997, 8.442], [-1.545, 1.02, 8.446], [-9.196, -4.349, 8.46], [-6.148, -4.31, 8.468], [-7.678, -3.242, 8.492], [-4.629, -3.227, 8.51], [-6.193, -0.023, 8.506], [-3.075, -0.08, 8.563], [-4.648, 2.174, 9.855], [-4.581, -6.527, 9.873], [-3.077, -5.47, 9.871], [-1.461, -2.09, 9.903], [-6.124, -5.449, 9.901], [-6.084, 3.29, 9.924], [-7.742, -2.224, 10.091], [-4.658, -2.206, 10.17], [-6.234, -1.025, 10.158], [-3.11, -1.142, 10.18], [-6.296, 0.704, 11.376], [-3.268, -4.553, 11.477], [-6.174, -6.172, 11.639], [-7.864, -3.172, 11.802], [-3.71, 0.21, 12.16], [-5.659, 3.452, 12.159], [-5.663, -3.862, 12.268], [-1.544, -0.312, 12.345], [-2.33, -2.362, 12.339], [-3.938, -7.0, 12.518], [-7.167, -1.224, 12.621], [-6.212, 1.078, 14.054], [-4.721, -1.797, 14.076], [-3.255, -4.674, 14.146], [-6.316, -6.149, 14.176], [-7.83, -3.288, 14.205], [-1.652, -0.38, 14.468], [-5.521, -3.952, 15.731], [-2.445, -2.594, 15.755], [-4.038, 0.35, 15.752], [-5.464, 3.234, 15.776], [-7.04, -1.063, 15.773], [-3.967, -6.843, 15.807], [-6.276, 1.09, 17.427], [-4.747, -1.811, 17.439], [-3.208, -4.705, 17.418], [-7.816, -3.256, 17.467], [-6.289, -6.165, 17.423], [-1.666, -0.37, 17.476], [-2.429, -2.53, 19.078], [-7.036, -1.081, 19.068], [-5.522, -3.995, 19.068], [-3.966, -6.897, 19.092], [-5.496, 3.265, 19.097], [-3.982, 0.385, 19.094]]}, "structure_relaxed_in_r2scan": {"lattice_angstrom": [[-6.157, 4.354, 0.0], [-3.079, -8.707, 0.0], [-3.254, -1.441, 34.959]], "species": ["Nb", "Nb", "Nb", "Nb", "Nb", "Nb", "Nb", "Nb", "Nb", "Nb", "Nb", "Nb", "Nb", "Nb", "Nb", "Nb", "Nb", "Nb", "C", "C", "Si", "Si", "Si", "Si", "Si", "Si", "C", "C", "C", "C", "Si", "Si", "Si", "C", "C", "C", "Si", "Si", "Si", "C", "Si", "C", "Si", "C", "Si", "C", "Si", "C", "Si", "C", "Si", "C", "Si", "C", "Si", "C", "Si", "C", "Si", "C", "Si", "C", "Si", "C", "Si", "C", "Si", "C", "Si", "C", "Si", "C", "Si", "C", "Si", "C", "Si", "C", "Si", "C", "Si", "C", "Si", "C", "Si", "C", "Si", "C", "Si", "C", "Si", "C", "Si", "C", "Si", "C", "Si", "C", "Si", "C", "Si", "C", "Si", "C", "Si", "C", "Si", "C", "Si", "C", "Si", "C", "Si", "C", "Si", "C", "Si", "C", "Si", "C", "Si", "C", "Si", "C", "Si", "Si", "Si", "C", "C", "Si", "Si", "C", "C", "C", "C", "Si", "C", "C", "Si", "Si", "C", "C", "Si", "Si", "Si", "Si", "C", "Si", "C", "C", "Si", "Si", "C", "C", "Si", "Si", "Si", "C", "Nb", "Nb", "Nb", "C", "Nb", "Nb", "Nb", "Nb", "Nb", "Nb", "Nb", "Nb", "Nb", "Nb", "Nb", "Nb", "Nb", "Nb", "Nb", "Nb", "Nb", "Nb", "Nb", "Nb", "Nb", "Nb", "Nb", "Nb", "Nb", "Nb", "Nb"], "cartesian_positions_angstrom": [[-1.551, -0.332, -14.35], [-6.124, 1.082, -14.37], [-7.678, -3.238, -14.349], [-3.069, -4.72, -14.318], [-4.574, -1.848, -14.313], [-6.161, -6.139, -14.294], [-5.405, 3.331, -12.765], [-2.266, -2.59, -12.773], [-3.892, -6.811, -12.724], [-6.874, -1.036, -12.736], [-3.797, 0.365, -12.689], [-5.342, -4.037, -12.641], [-1.548, -0.294, -11.101], [-6.136, 1.228, -11.11], [-7.762, -3.019, -11.077], [-4.358, -2.012, -11.132], [-6.136, -6.214, -10.848], [-3.026, -4.739, -10.722], [-2.047, -2.564, -10.477], [-3.969, -6.932, -10.443], [-5.409, 3.627, -10.113], [-6.485, -0.97, -10.076], [-3.862, 0.206, -9.893], [-5.667, -3.927, -9.832], [-1.675, -2.121, -8.635], [-4.418, -6.476, -8.582], [-6.011, -5.43, -8.514], [-3.224, -1.014, -8.445], [-6.134, 3.132, -8.464], [-3.003, -5.366, -8.415], [-4.511, 2.122, -8.427], [-7.751, -2.218, -8.425], [-4.714, -2.173, -8.326], [-6.229, -1.154, -8.257], [-4.591, -7.647, -7.025], [-1.574, -3.192, -6.996], [-6.154, 4.297, -6.949], [-3.057, -4.334, -6.929], [-6.133, -4.381, -6.923], [-7.703, -3.35, -6.919], [-3.08, 0.018, -6.899], [-4.6, 1.092, -6.879], [-6.198, 0.061, -6.907], [-4.611, -3.288, -6.856], [-4.625, -2.159, -5.366], [-6.142, -5.462, -5.391], [-4.617, 2.191, -5.366], [-6.171, -1.07, -5.381], [-1.547, -2.165, -5.404], [-3.064, -5.445, -5.39], [-4.594, -6.544, -5.425], [-3.078, -1.081, -5.376], [-7.698, -2.192, -5.398], [-6.164, 3.259, -5.381], [-3.079, 0.0, -3.848], [-4.618, -3.265, -3.848], [-6.157, -4.354, -3.848], [-4.618, 1.088, -3.848], [0.0, 0.0, -3.848], [-1.539, -3.265, -3.848], [-3.079, -4.354, -3.848], [-1.539, 1.088, -3.848], [-6.157, 0.0, -3.848], [-7.696, -3.265, -3.848], [-4.618, -6.531, -2.309], [-3.079, -1.088, -2.309], [-4.618, -2.177, -2.309], [-6.157, -5.442, -2.309], [-7.696, -2.177, -2.309], [-6.157, 3.265, -2.309], [-1.539, -2.177, -2.309], [-3.079, -5.442, -2.309], [-4.618, 2.177, -2.309], [-6.157, -1.088, -2.309], [-3.079, -4.354, -0.77], [-1.539, 1.088, -0.77], [-3.079, 0.0, -0.77], [-4.618, -3.265, -0.77], [-6.157, 0.0, -0.77], [-7.696, -3.265, -0.77], [0.0, 0.0, -0.77], [-1.539, -3.265, -0.77], [-6.157, -4.354, -0.77], [-4.618, 1.088, -0.77], [-1.539, -2.177, 0.77], [-3.079, -5.442, 0.77], [-4.618, -6.531, 0.77], [-3.079, -1.088, 0.77], [-4.618, 2.177, 0.77], [-6.157, -1.088, 0.77], [-7.696, -2.177, 0.77], [-6.157, 3.265, 0.77], [-4.618, -2.177, 0.77], [-6.157, -5.442, 0.77], [0.0, 0.0, 2.309], [-1.539, -3.265, 2.309], [-3.079, -4.354, 2.309], [-1.539, 1.088, 2.309], [-6.157, -4.354, 2.309], [-4.618, 1.088, 2.309], [-6.157, 0.0, 2.309], [-7.696, -3.265, 2.309], [-3.079, 0.0, 2.309], [-4.618, -3.265, 2.309], [-7.696, -2.177, 3.848], [-6.157, 3.265, 3.848], [-1.539, -2.177, 3.848], [-3.079, -5.442, 3.848], [-4.618, -2.177, 3.848], [-6.157, -5.442, 3.848], [-4.618, 2.177, 3.848], [-6.157, -1.088, 3.848], [-4.618, -6.531, 3.848], [-3.079, -1.088, 3.848], [-6.157, -0.0, 5.391], [-7.696, -3.259, 5.399], [0.008, 0.001, 5.384], [-1.538, -3.266, 5.379], [-3.077, -0.006, 5.402], [-4.62, -3.258, 5.398], [-6.156, -4.352, 5.394], [-4.614, 1.081, 5.379], [-3.083, -4.351, 5.382], [-1.539, 1.084, 5.388], [-1.529, -2.164, 6.904], [-4.607, 2.161, 6.911], [-4.626, -6.54, 6.929], [-6.136, 3.266, 6.911], [-3.092, -5.435, 6.916], [-7.7, -2.159, 6.943], [-4.618, -2.166, 6.952], [-6.157, -5.442, 6.938], [-6.164, -1.085, 6.942], [-3.071, -1.097, 6.95], [-1.546, -3.244, 8.429], [-3.092, -4.302, 8.424], [-4.604, 1.001, 8.426], [-1.537, 1.026, 8.459], [-9.191, -4.341, 8.454], [-6.146, -4.312, 8.472], [-7.673, -3.237, 8.497], [-4.634, -3.225, 8.506], [-6.191, -0.011, 8.488], [-3.071, -0.076, 8.558], [-4.625, 2.162, 9.844], [-4.561, -6.524, 9.903], [-3.061, -5.452, 9.868], [-1.471, -2.086, 9.91], [-6.115, -5.454, 9.904], [-6.076, 3.266, 9.895], [-7.744, -2.215, 10.096], [-4.692, -2.202, 10.184], [-6.239, -0.99, 10.14], [-3.128, -1.137, 10.179], [-6.332, 0.675, 11.369], [-3.27, -4.585, 11.496], [-6.182, -6.209, 11.633], [-7.884, -3.169, 11.806], [-3.752, 0.196, 12.188], [-5.677, 3.463, 12.12], [-5.657, -3.888, 12.264], [-1.555, -0.339, 12.305], [-2.33, -2.376, 12.348], [-3.97, -7.069, 12.562], [-7.161, -1.248, 12.664], [-6.212, 1.061, 14.064], [-4.716, -1.799, 14.096], [-3.21, -4.706, 14.168], [-6.317, -6.167, 14.163], [-7.811, -3.303, 14.198], [-1.652, -0.433, 14.438], [-5.498, -3.983, 15.72], [-2.432, -2.607, 15.757], [-4.01, 0.331, 15.773], [-5.468, 3.218, 15.758], [-7.051, -1.107, 15.773], [-3.952, -6.874, 15.794], [-6.265, 1.057, 17.384], [-4.747, -1.821, 17.347], [-3.234, -4.715, 17.394], [-7.822, -3.282, 17.428], [-6.296, -6.172, 17.354], [-1.683, -0.382, 17.417], [-2.464, -2.536, 19.029], [-7.068, -1.073, 19.002], [-5.55, -3.998, 18.994], [-3.998, -6.902, 19.029], [-5.531, 3.26, 19.016], [-4.005, 0.374, 19.033]]}}, {"contact_face": "(110)", "contact_strains_percent": [-6.8, -6.8], "area_angstrom2": 26.8, "formula": "C28Nb24Si28", "electron_barrier_eV": 0.38, "hole_barrier_eV": 1.84, "interface_energy_J_per_m2": 1.26, "k_mesh": [6, 6, 1], "largest_force_eV_per_angstrom": 0.06, "relaxation_settled": true, "thickest_mixed_layer_angstrom": 0.0, "contact_atoms": 24, "contact_atoms_over_3.6_angstrom_from_the_semiconductors": 16, "structure_from_the_learned_potential": {"lattice_angstrom": [[3.079, 4.354, 0.0], [-3.079, 4.354, 0.0], [-0.005, 2.168, 36.813]], "species": ["Nb", "Nb", "Nb", "Nb", "Nb", "Nb", "Nb", "Nb", "C", "C", "Si", "Si", "Si", "Si", "C", "C", "C", "C", "Si", "Si", "Si", "C", "Si", "C", "Si", "C", "Si", "C", "Si", "C", "Si", "C", "Si", "C", "Si", "C", "Si", "C", "Si", "C", "Si", "C", "Si", "C", "Si", "C", "Si", "C", "Si", "C", "Si", "C", "Si", "Si", "C", "C", "C", "C", "Si", "Si", "Si", "Si", "C", "C", "Nb", "Nb", "Nb", "Nb", "Nb", "Nb", "Nb", "Nb", "Nb", "Nb", "Nb", "Nb", "Nb", "Nb", "Nb", "Nb"], "cartesian_positions_angstrom": [[0.004, 8.643, -14.59], [0.004, 4.289, -14.59], [1.543, 6.465, -14.531], [-1.535, 6.465, -14.531], [-1.537, 4.327, -12.13], [1.541, 4.327, -12.13], [0.002, 2.159, -11.868], [0.002, 6.512, -11.868], [-1.538, 5.47, -10.059], [1.54, 5.47, -10.059], [0.002, 4.334, -9.963], [-3.077, 4.334, -9.963], [-1.54, 2.166, -8.5], [1.54, 2.166, -8.5], [0.0, 7.601, -8.443], [0.0, 3.246, -8.444], [-1.539, 5.439, -6.947], [1.539, 5.438, -6.947], [0.001, -0.001, -6.914], [0.0, 4.353, -6.915], [-1.538, 6.528, -5.391], [0.001, 7.616, -5.388], [-1.538, 2.175, -5.391], [0.001, 3.263, -5.388], [-3.079, 4.354, -3.848], [-1.539, 5.442, -3.848], [0.0, 4.354, -3.848], [1.539, 5.442, -3.848], [-1.539, 6.531, -2.309], [0.0, 7.619, -2.309], [-1.539, 2.177, -2.309], [0.0, 3.265, -2.309], [-3.079, 4.354, -0.77], [-1.539, 5.442, -0.77], [0.0, 4.354, -0.77], [1.539, 5.442, -0.77], [-1.539, 6.531, 0.77], [0.0, 7.619, 0.77], [-1.539, 2.177, 0.77], [0.0, 3.265, 0.77], [-3.079, 4.354, 2.309], [-1.539, 5.442, 2.309], [0.0, 4.354, 2.309], [1.539, 5.442, 2.309], [-1.539, 6.531, 3.848], [0.0, 7.619, 3.848], [-1.539, 2.177, 3.848], [0.0, 3.265, 3.848], [-3.079, 4.351, 5.391], [-1.54, 5.44, 5.388], [-0.0, 4.352, 5.39], [1.539, 5.44, 5.388], [1.539, 2.175, 6.916], [-1.538, 2.175, 6.916], [0.001, 7.614, 6.946], [0.001, 3.263, 6.946], [-1.539, 5.421, 8.443], [1.539, 5.42, 8.442], [-0.0, -0.014, 8.502], [-0.0, 4.34, 8.502], [-1.539, 6.509, 9.963], [-1.539, 2.155, 9.963], [0.0, 7.644, 10.061], [-0.0, 3.29, 10.061], [-1.537, 4.327, 11.87], [1.541, 4.327, 11.87], [0.001, 6.495, 12.132], [0.001, 2.141, 12.132], [-0.002, 8.632, 14.531], [-0.002, 4.279, 14.531], [-1.541, 6.457, 14.593], [1.538, 6.457, 14.593], [-0.002, 6.453, 17.125], [-1.541, 4.276, 17.13], [1.538, 4.276, 17.13], [-0.002, 2.099, 17.125], [-1.541, 6.454, 19.691], [-0.001, 8.631, 19.686], [-0.001, 4.277, 19.686], [1.538, 6.454, 19.691]]}, "structure_relaxed_in_r2scan": {"lattice_angstrom": [[3.079, 4.354, 0.0], [-3.079, 4.354, 0.0], [-0.005, 2.183, 36.784]], "species": ["Nb", "Nb", "Nb", "Nb", "Nb", "Nb", "Nb", "Nb", "C", "C", "Si", "Si", "Si", "Si", "C", "C", "C", "C", "Si", "Si", "Si", "C", "Si", "C", "Si", "C", "Si", "C", "Si", "C", "Si", "C", "Si", "C", "Si", "C", "Si", "C", "Si", "C", "Si", "C", "Si", "C", "Si", "C", "Si", "C", "Si", "C", "Si", "C", "Si", "Si", "C", "C", "C", "C", "Si", "Si", "Si", "Si", "C", "C", "Nb", "Nb", "Nb", "Nb", "Nb", "Nb", "Nb", "Nb", "Nb", "Nb", "Nb", "Nb", "Nb", "Nb", "Nb", "Nb"], "cartesian_positions_angstrom": [[0.003, 8.632, -14.551], [0.003, 4.278, -14.551], [1.542, 6.464, -14.529], [-1.537, 6.464, -14.529], [-1.538, 4.33, -12.1], [1.541, 4.33, -12.1], [0.002, 2.162, -11.859], [0.002, 6.516, -11.859], [-1.538, 5.484, -10.07], [1.54, 5.484, -10.07], [0.001, 4.328, -9.973], [-3.077, 4.328, -9.973], [-1.539, 2.171, -8.502], [1.54, 2.171, -8.502], [0.0, 7.603, -8.44], [0.0, 3.25, -8.44], [-1.538, 5.441, -6.943], [1.54, 5.441, -6.943], [0.001, 0.001, -6.919], [0.001, 4.355, -6.918], [-1.539, 6.53, -5.395], [0.001, 7.618, -5.384], [-1.539, 2.176, -5.395], [0.001, 3.264, -5.383], [-3.079, 4.354, -3.848], [-1.539, 5.442, -3.848], [0.0, 4.354, -3.848], [1.539, 5.442, -3.848], [-1.539, 6.531, -2.309], [0.0, 7.619, -2.309], [-1.539, 2.177, -2.309], [0.0, 3.265, -2.309], [-3.079, 4.354, -0.77], [-1.539, 5.442, -0.77], [0.0, 4.354, -0.77], [1.539, 5.442, -0.77], [-1.539, 6.531, 0.77], [0.0, 7.619, 0.77], [-1.539, 2.177, 0.77], [0.0, 3.265, 0.77], [-3.079, 4.354, 2.309], [-1.539, 5.442, 2.309], [0.0, 4.354, 2.309], [1.539, 5.442, 2.309], [-1.539, 6.531, 3.848], [0.0, 7.619, 3.848], [-1.539, 2.177, 3.848], [0.0, 3.265, 3.848], [-3.078, 4.353, 5.395], [-1.539, 5.441, 5.384], [0.0, 4.353, 5.395], [1.54, 5.441, 5.384], [1.54, 2.177, 6.919], [-1.538, 2.177, 6.92], [0.001, 7.618, 6.944], [0.001, 3.264, 6.944], [-1.539, 5.426, 8.442], [1.539, 5.426, 8.442], [0.0, -0.006, 8.504], [0.0, 4.347, 8.504], [-1.539, 6.504, 9.975], [-1.539, 2.15, 9.975], [0.0, 7.659, 10.072], [0.0, 3.306, 10.072], [-1.539, 4.337, 11.863], [1.54, 4.337, 11.863], [0.0, 6.505, 12.103], [0.0, 2.151, 12.103], [-0.001, 8.641, 14.534], [-0.001, 4.288, 14.534], [-1.54, 6.455, 14.555], [1.539, 6.455, 14.555], [-0.001, 6.445, 17.106], [-1.541, 4.261, 17.124], [1.538, 4.261, 17.124], [-0.001, 2.091, 17.106], [-1.541, 6.447, 19.684], [-0.002, 8.617, 19.667], [-0.002, 4.263, 19.667], [1.538, 6.447, 19.684]]}}], "notes_on_the_results": {"notes": ["in 2 of its 4 cells the two crystals have mixed, so the interface isn't abrupt: the barrier there is that of the mixed layer found, and not of the contact's own crystal and face, and the interface energy includes the heat of that reaction, as far as this thin cell and short search let it go", "the search could add or remove atoms at the chemical potentials given, as if from a reservoir, and the interface energy includes what that gained; had the two crystals been their only source, with pure elements left over, the same cells would give 1.56 J/m², or less if those elements reacted in turn"]}, "run_times": ["structure search with the learned potential PET-MAD, 6 runs (80 to 191 atoms): 377 to 1,215 s each on 16 vCPUs (AMD EPYC, Intel Xeon).", "r²SCAN relaxation in our DFT code, 4 runs (80 to 191 atoms): 82 to 334 s each on 16 vCPUs (AMD EPYC).", "r²SCAN single point in our DFT code (182 atoms): 617 s on 16 vCPUs (AMD EPYC).", "r²SCAN single point in our DFT code, 3 runs (80 to 191 atoms): 50 to 170 s each on 16 vCPUs (AMD EPYC)."]}